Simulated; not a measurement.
{"formula": "YCuGa2", "space_group": "Cmcm", "property": "optical response and colour of a metal", "method": {"name": "r²SCAN", "program": "dft", "known_error": "In our tests on 21 metals, its reflectance near 633 nm missed the measured one by 4 percentage points in the median, but by 19 to 28 in copper, TiN and AuAl₂, and in an earlier test by 38 in VN."}, "notes": ["The spectrum is that of independent particles, without local fields or spin–orbit coupling. The free electrons' damping isn't calculated, but taken as 0.1 eV. The transitions between bands are smeared by 0.1 eV, and their lifetimes, which would smooth peaks and dips, are left out.", "A reflectance is a flat surface's at normal incidence, and the colour is that of its mirror reflection in daylight. They and ε are means over polarisations. The film is free-standing and has that mean ε, and the sunlight is AM1.5G. The sphere is far smaller than the wavelength, and a value for a range is a mean over photon energy.", "r²SCAN puts the filled d bands of Cu too high, so any transitions from them begin too low, in a true metal by some tenths of an eV.", "The lowest plasmon is taken as the first energy at which ε₁ rises through zero with an ε₂ under 2, or under 5 if that zero is sharp. The strongest peak of energy loss can lie far higher. Over 8 eV ε₁ often grazes zero, so the plasmon can be many eV wide, and another zero could have counted. Its energy hasn't been tested against measurement."], "caution": "The crystal's structure or ground state is in some doubt; see the notes after the results.", "structure": {"cell": {"a": 4.044, "b": 17.613, "c": 4.101}, "sites": [["Y", "4c", 0, 0.1074, 0.25], ["Cu", "4c", 0, 0.3291, 0.25], ["Ga", "4c", 0, 0.4631, 0.25], ["Ga", "4c", 0, 0.7495, 0.25]], "relaxed_in": "r²SCAN", "starting_structure": "a guess, made by putting other elements into another crystal's structure, and relaxing or resizing it with learned potentials"}, "values": {"unscreened_plasma_energy_of_free_electrons_eV": 5.54, "least_unscreened_plasma_energy_over_polarisations_eV": 5.03, "polarisation_of_plasmon_and_onset": "along c", "lowest_plasmon_eV": 13.96, "interband_onset_eV": null, "reflectance_percent": {"450 nm": 44, "550 nm": 46, "633 nm": 48, "650 nm": 50}, "permittivity_at_633_nm": {"ε1": -2.0, "ε2": 12}, "interband_ε2": {"0.5 eV": 48, "0.75 eV": 31, "1 eV": 20, "1.25 eV": 18, "1.5 eV": 14, "2 eV": 12, "3 eV": 11, "5 eV": 8.9}, "plasmonic_quality_−ε1/ε2_at_633_nm": 0.17, "colour_CIELAB": {"L*": 73, "a*": 0, "b*": 2, "C*": 2}, "sunlight_absorbed_by_an_opaque_piece_percent": 40, "daylight_through_a_10_nm_film_percent": 35, "width_of_hyperbolic_range_eV": 0.0, "absorption_of_a_small_sphere_in_water_um2_per_um3": {"400 to 700 nm": 20, "700 to 1350 nm": 7.3}, "mean_interband_ε2_from_800_to_2500_nm": 24}, "ground_state": {"method": "r²SCAN", "program": "dft", "energy_above_hull_meV_per_atom": 0, "magnetic_order": "none"}, "notes_on_the_results": {"notes": ["The free electrons' plasma energy is 5.54 eV (5.7 along a, 5.0 along b and 5.8 along c). The plasmon is given for light polarised along c, where the crystal conducts best. That polarisation's ε₁ first rises through zero at 2.83 eV, but with an ε₂ of 11 that is too damped to count as a plasmon. The lowest zero that is sharp, or has little loss, is the plasmon at 13.96 eV.", "For light polarised along c, the ε₂ of the transitions between bands is already over 1 at 0.3 eV, the lowest energy that is looked at, so no onset is given. A clear window, in which it stays under 1 just above the plasmon, is looked for only where the plasmon lies under 5 eV.", "At 633 nm, by axis, ε is −5.4 + 11i along a, 0.00 + 6.2i along b and −0.47 + 18i along c. Depending on the polarisation, it reflects 56% along a, 34% along b and 52% along c, a contrast of 22 points.", "The absorption of a small sphere of it in water has no strong, clear peak between 0.5 and 5 eV, but rises to 60 μm² per μm³ by 5 eV. The sphere's plasmon needs ε₁ near −3.5 and a small ε₂.", "From 1.96 eV to 2.88 eV, ε₁ is negative for one polarisation and positive for another, and that is the widest of several such stretches. But to count as hyperbolic it has to be larger in size than ε₂ in both, and no such range is 0.05 eV wide. Within that stretch it comes nearest at 2.28 eV, where ε is −0.39 + 11i along a, 5.7 + 10i along b and −5.3 + 15i along c.", "The remaining notes are on the crystal's structure and ground state.", "Learned potentials relaxed some other structures of this formula and put them higher, and DFT didn't calculate them, so one may still be lower."]}, "run_times": {"this_property": ["r²SCAN single point with independent-particle optics (8 atoms, 432 k-points, 54 empty bands): 32 min on 4 vCPUs (AMD EPYC)."]}}